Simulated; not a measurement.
{"formula": "CsAu", "space_group": "Pm-3m", "property": "an insulator's quasiparticle gap, as photoemission measures it", "method": {"name": "G₀W₀, starting from the crystal as relaxed in r²SCAN", "program": "dft", "settings": {"start": "PBE"}, "as_run": ["G₀W₀ from PBE, by the DFT code, on the structure that r²SCAN relaxed in the DFT code, with the screening's full dependence on frequency and without spin–orbit coupling or phonons."], "by_quantity": ["band gap, least direct gap: G₀W₀ from PBE"], "in_general": "One step of many-body perturbation theory corrects a starting functional's band edges for screened exchange and correlation. Excitons, phonons and spin–orbit coupling, which usually lower absorption edges, are left out. Started from r²SCAN it averaged 0.1 eV above 24 simple solids' measured gaps, and started from HSE06 0.3, scattering by 0.2. From r²SCAN, shallow filled d levels left gaps too narrow, by 1.4 eV in CuCl and 0.5 in ZnO, probably partly because our basis is incomplete. The DFT code calculates the quasiparticle levels. Our own scripts extrapolate them in plane waves and k-points, interpolate the corrections onto the crystal's denser bands, and for heavy atoms may estimate spin–orbit coupling from its effect in r²SCAN.", "caveats": ["One step of GW depends on its start. From PBE it usually leaves gaps too narrow, most with shallow filled d levels, or where it more than doubles PBE's gap."]}, "notes": ["G₀W₀ from PBE, by the DFT code, on the structure that r²SCAN relaxed in the DFT code, with the screening's full dependence on frequency and without spin–orbit coupling or phonons."], "values": {"band_gap_by_G₀W₀_from_PBE_in_eV": 2.31, "least_direct_gap_by_G₀W₀_from_PBE_in_eV": 2.98, "excess_of_the_least_direct_gap_over_the_band_gap_by_G₀W₀_from_PBE_in_eV": 0.67}, "structure": {"cell": {"a": 4.274}, "sites": [["Cs", "1a", 0, 0, 0], ["Au", "1b", 0.5, 0.5, 0.5]], "relaxed_in": "r²SCAN", "starting_structure": "a measured one from the Crystallography Open Database"}, "notes_on_the_results": {"notes": ["Band gap by G₀W₀: 2.31 eV, indirect, from R to X. The least direct gap is 2.98 eV, at R.", "In PBE, G₀W₀'s two edge states lie 0.99 eV apart. With bare exact exchange in place of PBE's exchange and correlation they would lie 4.7 eV apart, so screening takes back 2.4 eV. The quasiparticles' weights Z are 0.77 at the top and 0.80 at the bottom.", "Convergence: 256 k-points, with the screening and the empty bands cut off at 100 eV, give an unconverged 2.08 eV. Extrapolating the mesh, from 128 and 256 points, changes that by +0.02 eV. Extrapolating the basis, by runs with harder PAW files and cutoffs of up to 400 eV on a coarser mesh, and by a remainder that is fitted to higher cutoffs in small cells, changes it by +0.20 eV. The numerical error is about ±0.06 eV, mostly from the basis."], "on_the_method": {"caveats": ["The numerical error is about ±0.06 eV, mostly from the basis."], "uncertainty_of_the_calculation": {"band gap": "0.06 eV"}}}, "run_times": {"this_calculation": ["G₀W₀@PBE quasiparticle energies with their ground state, 6 runs (2 atoms): from 5 s (2×2×2 k-mesh, 191 bands, 100 eV screening cutoff) to 6.7 min (2×2×2 k-mesh, 1,433 bands, 400 eV screening cutoff) on 4 vCPUs, summing to 12 min.", "r²SCAN single point with band energies (2 atoms, 108 k-points, bands at 19 k-points): 2 s on 4 vCPUs (AMD EPYC).", "r²SCAN+SOC single point with band energies (2 atoms, 108 k-points, with a search for the band edges over many further k-points): 10 s on 4 vCPUs (AMD EPYC).", "Together these used 50 vCPU-minutes."]}}